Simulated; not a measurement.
{"formula": "Ba2CaFeV2F14", "space_group": "C2/c", "property": "orbital make-up of the electronic states", "method": {"name": "r²SCAN+U (U = 2.5 eV on Fe and 1 eV on V), with Löwdin's projections of the states", "program": "our DFT code", "known_error": "In our tests on eleven compounds of Cr to Ni, VASP's U, which acts on other orbitals than our DFT code's, gave the d states 1 to 9 points more of the valence edge, in one made the lowest empty state another band's, and moved the d states' centre up by up to 0.4 eV and the anion's p down by up to 0.6 in the five where those were compared, while another choice of orbitals often changes a share by 10 to 60% of itself."}, "notes": ["Our DFT code projects the states on free atoms' orbitals, made orthogonal by Löwdin's method, and our own script averages over energy, so counts and shares are approximate.", "A shell's centre is the mean energy of the middle 80% of its filled states, over all its element's atoms, and its marks are the means around their 10% and 90% points. Its count includes its share of the bonds, so a formally empty shell has one too.", "What a shell has below the lowest energy that is counted, as in the 2s bands of N, O and F, is left out, so its count can be short.", "Energies are from the valence-band top, and states are counted down to −12 eV, or −17 for Ba 5p. A shell may have gaps between its marks, so its centre is a mean and needn't be a level. Weight in a distant band can pull a mark far out, and the centre too.", "The U lowers the filled states of the shell that it acts on and raises the empty ones, so these figures depend on its size.", "The shares of the highest filled and the lowest empty state are means over any states that are degenerate with them. Those within 0.3 eV can differ, since a flatter band nearby can outweigh that state.", "The rest of the states lies in shells that aren't named, such as most elements' outer s, or in no orbital, as between the atoms. Most metals' empty p shells aren't projected on, so their neighbours' counts and shares take in part of that weight.", "The empty d shells of Ba and Ca are projected on for the shares, and not for the counts.", "The d shells of Ba and Ca are wide enough to take in part of the neighbours' states, so their weight in the filled states can be too high.", "These states are calculated without spin–orbit coupling, which would split Ba 5p.", "The remaining notes are on the crystal's structure and ground state.", "In our tests on five chlorides and bromides, the gap in r²SCAN with a U was up to 1.5 eV too narrow. We have tested no fluoride, whose gap may be several eV too narrow.", "r²SCAN+U can choose the wrong magnetic order, or give one to a crystal that really has none."], "caution": "The crystal's structure or ground state is in some doubt; see the notes after the results.", "structure": {"cell": {"a": 13.733, "b": 5.376, "c": 14.917, "beta": 91.46}, "sites": [["Ba", "8f", 0.1912, 0.4517, 0.1213], ["Ca", "4e", 0, 0.943, 0.25], ["Fe", "4a", 0, 0, 0], ["V", "8f", 0.1204, 0.4998, 0.3761], ["F", "8f", 0.0104, 0.4101, 0.6577], ["F", "8f", 0.0546, 0.0851, 0.1191], ["F", "8f", 0.0851, 0.3212, 0.4837], ["F", "8f", 0.1255, 0.2169, 0.2949], ["F", "8f", 0.1293, 0.2007, 0.9525], ["F", "8f", 0.1607, 0.2862, 0.7764], ["F", "8f", 0.2471, 0.0594, 0.5898]], "relaxed_in": "r²SCAN+U (U = 2.5 eV on Fe and 1 eV on V)", "starting_structure": "a calculated one from the Materials Project"}, "values": {"filled_shells": {"Ba 5p": {"electrons_per_atom": 6.0, "centre_eV": -12.07, "lower_mark_eV": -12.2, "upper_mark_eV": -11.1}, "Fe 3d": {"electrons_per_atom": 6.1, "centre_eV": -3.19, "lower_mark_eV": -6.5, "upper_mark_eV": -0.3}, "V 3d": {"electrons_per_atom": 2.9, "centre_eV": -2.8, "lower_mark_eV": -6.4, "upper_mark_eV": -0.5}, "F 2p": {"electrons_per_atom": 5.7, "centre_eV": -5.11, "lower_mark_eV": -6.4, "upper_mark_eV": -4.0}}, "shares_within_0.3_eV_of_the_valence_band_top_percent": {"Fe 3d": 90, "F 2p": 5, "V 3d": 4, "the rest": 1}, "shares_within_0.3_eV_of_the_conduction_band_bottom_percent": {"V 3d": 88, "F 2p": 10, "the rest": 1}, "shares_of_the_highest_filled_state_percent": {"Fe 3d": 90, "F 2p": 5, "V 3d": 4, "the rest": 1}, "shares_of_the_lowest_empty_state_percent": {"V 3d": 88, "F 2p": 10, "Ba 5d": 1, "Fe 3d": 1, "the rest": 1}}, "ground_state": {"method": "r²SCAN+U", "program": "our DFT code", "energy_above_hull_meV_per_atom": 0, "magnetic_order": "ferrimagnetic"}, "notes_on_the_results": {"notes": ["The highest energy at which Ba 5p holds most of the states is −11.92 eV, and the next band begins 4.85 eV above that.", "The remaining notes are on the crystal's structure and ground state.", "The electrons with a U may settle in several states, and this is the lowest that a search found in this cell."]}, "run_times": {"this_property": ["Our DFT code, r²SCAN+U single point with density of states, 2 runs (40 atoms, 75 k-points, 484-point k-mesh for the density of states, spin-polarised): 3.6 to 11 min each on 16 vCPUs.", "Of these, the runs added for the analysis of the shells (methods run: r²SCAN+U) used 2.8 vCPU-hours.", "Of these, the runs added for the analysis of the band edges (methods run: r²SCAN+U) used 58 vCPU-minutes.", "A calculation may also rest on runs that weren't added for it."]}}